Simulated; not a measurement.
{"formula": "BaCO3", "space_group": "Pnma", "property": "band gap", "method": {"name": "HSE06, without phonons or spin–orbit coupling, but for the values that name the coupling", "program": "dft"}, "structure": {"cell": {"a": 6.4, "b": 5.333, "c": 8.942}, "sites": [["Ba", "4c", 0.2456, 0.25, 0.0838], ["C", "4c", 0.0824, 0.25, 0.7438], ["O", "4c", 0.0896, 0.25, 0.5998], ["O", "8d", 0.0824, 0.0406, 0.8161]], "relaxed_in": "r²SCAN", "starting_structure": "a measured one from the Crystallography Open Database"}, "values": {"band_gap_eV": 6.28, "gap_type": "direct", "valence_top_at": "Γ", "conduction_bottom_at": "Γ", "least_direct_gap_eV": 6.28, "band_gap_with_spin_orbit_eV": 6.28}, "ground_state": {"method": "r²SCAN", "program": "dft", "energy_above_hull_meV_per_atom": 0, "band_gap_eV": 5.0, "magnetic_order": "none"}, "notes_on_the_results": {"notes": ["Spin–orbit coupling doesn't change the gap in r²SCAN on this structure, and so is taken not to change HSE06's."], "on_the_method": {"known_error": "In our tests on 19 crystals other than halides to which it gave over 6 eV, HSE06 missed the measured gap, mostly an edge of absorption, by 0.65 eV on average, and was usually too narrow."}}, "run_times": {"this_property": ["HSE06 single point (20 atoms, 24 k-points): 28 s on 16 vCPUs (AMD EPYC).", "r²SCAN+SOC single point with band energies (20 atoms, 36 k-points, with a search for the band edges): 2.1 min on 16 vCPUs (AMD EPYC).", "Together these used 42 vCPU-minutes.", "Of these, the runs added for a study of the band edges with spin–orbit coupling used 34 vCPU-minutes."]}}